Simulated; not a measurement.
{"formula": "LaOs2", "space_group": "Fd-3m", "property": "optical response and colour of a metal", "method": {"name": "r²SCAN", "program": "dft", "known_error": "In our tests on 21 metals, its reflectance near 633 nm missed the measured one by 4 percentage points in the median, but by 19 to 28 in copper, TiN and AuAl₂, and in an earlier test by 38 in VN."}, "notes": ["The spectrum is that of independent particles, without local fields or spin–orbit coupling. The free electrons' damping isn't calculated, but taken as 0.1 eV. The transitions between bands are smeared by 0.1 eV, and their lifetimes, which would smooth peaks and dips, are left out.", "A reflectance is a flat surface's at normal incidence, and the colour is that of its mirror reflection in daylight. They and ε are means over polarisations. The film is free-standing and has that mean ε, and the sunlight is AM1.5G. The sphere is far smaller than the wavelength, and a value for a range is a mean over photon energy. The dip is the lowest clear local minimum from 390 to 750 nm, and its place is only rough.", "r²SCAN misplaces the f levels of La, so the transitions from or to them are unreliable.", "The lowest plasmon is taken as the first energy at which ε₁ rises through zero with an ε₂ under 2, or under 5 if that zero is sharp. The strongest peak of energy loss can lie far higher. Over 8 eV ε₁ often grazes zero, so the plasmon can be many eV wide, and another zero could have counted. Its energy hasn't been tested against measurement.", "The remaining notes are on the crystal's structure and ground state.", "A real form can lie above another if it is made at high pressure or temperature. DFT can also misrank two forms, as r²SCAN puts rutile above anatase, and hcp Co above bcc."], "caution": "The crystal's structure or ground state is in some doubt; see the notes after the results.", "values": {"unscreened_plasma_energy_of_free_electrons_eV": 4.2, "lowest_plasmon_eV": 13.32, "interband_onset_eV": null, "reflectance_percent": {"450 nm": 57, "550 nm": 65, "633 nm": 72, "650 nm": 73}, "permittivity_at_633_nm": {"ε1": -17, "ε2": 27}, "dip_in_reflectance": {"wavelength_nm": 450, "reflectance_percent": 57}, "interband_ε2": {"0.5 eV": 67, "0.75 eV": 57, "1 eV": 60, "1.25 eV": 62, "1.5 eV": 68, "2 eV": 26, "3 eV": 18, "5 eV": 11}, "plasmonic_quality_−ε1/ε2_at_633_nm": 0.63, "colour_CIELAB": {"L*": 85, "a*": 2, "b*": 5, "C*": 6}, "sunlight_absorbed_by_an_opaque_piece_percent": 32, "daylight_through_a_10_nm_film_percent": 17, "absorption_of_a_small_sphere_in_water_um2_per_um3": {"400 to 700 nm": 12, "700 to 1350 nm": 2.2}, "mean_interband_ε2_from_800_to_2500_nm": 61}, "structure": {"origin_choice": 2, "cell": {"a": 7.723}, "sites": [["La", "8a", 0.125, 0.125, 0.125], ["Os", "16d", 0.5, 0.5, 0.5]], "relaxed_in": "r²SCAN", "starting_structure": "a measured one from the Crystallography Open Database"}, "ground_state": {"method": "r²SCAN", "program": "dft", "energy_above_hull_meV_per_atom": 87, "magnetic_order": "none"}, "notes_on_the_results": {"notes": ["The mean ε₁ first rises through zero at 0.65 eV, but with an ε₂ of 61 that is too damped to count as a plasmon. The lowest zero that is sharp, or has little loss, is the plasmon at 13.32 eV.", "The mean ε₂ of the transitions between bands is already over 1 at 0.3 eV, the lowest energy that is looked at, so no onset is given. A clear window, in which it stays under 1 just above the plasmon, is looked for only where the plasmon lies under 5 eV.", "The absorption of a small sphere of it in water has no strong, clear peak between 0.5 and 5 eV, but rises to 49 μm² per μm³ by 5 eV. The sphere's plasmon needs ε₁ near −3.5 and a small ε₂.", "The remaining notes are on the crystal's structure and ground state.", "Another structure of this formula, one from the Materials Project in space group P6_3/mmc, lies 32 meV per atom below the crystal."]}, "run_times": {"this_property": ["r²SCAN single point with independent-particle optics (6 atoms, 8×8×8 k-mesh, 122 bands, k·p interpolation between the k-points): 27 s on 4 vCPUs (AMD EPYC)."]}}